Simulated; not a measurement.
{"material": "amorphous Bi₄₀Al₃₄Hf₂₆ oxide", "family": "optical oxide films and glasses", "design": {"base": "Hf", "second": "Bi", "second_percent": 40, "third": "Al", "third_percent": 34, "fourth": null, "fourth_percent": 0}, "nominal_atomic_percent": {"Al": 12.93, "Bi": 15.21, "Hf": 9.89, "O": 61.98}, "method": "One cell of this glass, which learned potentials quenched from the melt and DFT then relaxed. One cell's values scatter about the glass's. Springs kept the hot anions from pairing. So fast a quench leaves more disorder than a real glass has, and the composition may really crystallise or unmix. VASP then calculated the cells in r²SCAN+rVV10 at one k-point, without spin. A cell counts as relaxed if no force is over 0.15 eV/Å. A learned potential proposes how the ions follow a strain or a field, and directions in which it slides are pinned. That can leave one cell's modulus a fifth too high. The moduli are Voigt's averages, an upper bound. Neighbours are counted within 1.32 times the cation's usual distance to its three nearest anions, and their means are over the cations. The mean bond length averages each kind of bond's median. The formation energy is from the elements' crystals and molecules, whose runs had their own cutoff and k-meshes, with no correction. The electrons' responses are plain r²SCAN's. ε∞ and the Born charges are from our DFT code, by perturbation theory on a 3×3×3 mesh, and the ions' part of κ from its r²SCAN+rVV10 forces at one k-point. For the charges and the ions' part, our DFT code first relaxed each cell's atoms and volume again, in r²SCAN+rVV10. ε∞, the other values and any relaxed structure shown are of the cells as VASP had relaxed them. The spectrum is VASP's, of independent electrons on a 2×2×2 mesh, with the empty bands raised by HSE06's shift. Tauc's line is fitted where α is 30,000 to 200,000 per cm, and no gap is given where it ends well below the cells' lowest transitions. The index is at 633 nm, from our DFT code's ε∞, with that spectrum's dispersion.", "check_against_measurements": {"summary": "Against measurements on dense films and bulk glasses of oxides and oxynitrides, this method's mean error, and its root-mean-square error in a change, were: density 1% low and 5% (45 cases); Young's modulus 18% low and 21% (29 cases); index 1% high and 3% (34 cases); dielectric constant κ 3% low and 37% (76 cases); Tauc gap 13% low and 23% (31 cases, and 1 with no value). Over amorphous materials of all sorts, they were 1% high and 2% for 50 bond lengths, and 1% high and 13% for 53 coordination numbers. No formation energy or thermal conductivity was compared. Those cases had ε∞, the Born charges and the forces from VASP, so the index and κ with our DFT code's haven't been compared with measurements.", "properties": {"density": {"bar": "met", "least_change_taken_as_resolved": "12%"}, "Young's modulus": {"bar": "missed, with an error in a change of 21% (23% among films), against a bar of 11% and 64% for predicting no change", "least_change_taken_as_resolved": "26%"}, "refractive index": {"bar": "missed, with an error in a change of 4.1% among films, against a bar of 3.5% and 19% for predicting no change", "least_change_taken_as_resolved": "7%"}, "dielectric constant κ": {"bar": "missed, with an error in a change of 37% (45% among films), against a bar of 15% and 90% for predicting no change", "least_change_taken_as_resolved": "57%"}, "Tauc gap": {"bar": "missed, with an error in a change of 23%, against a bar of 9% and 39% for predicting no change", "least_change_taken_as_resolved": "26%"}, "mean bond length": {"bar": "missed, with an error in a change of 2.7% among films, against a bar of 2% and 22% for predicting no change", "least_change_taken_as_resolved": "4%"}, "mean coordination number": {"bar": "missed, with an error in a change of 13% (15% among films), against a bar of 10% and 69% for predicting no change", "least_change_taken_as_resolved": "17%"}}}, "atoms_in_the_cell": {"Al": 13, "Bi": 15, "Hf": 10, "O": 62}, "density_g_per_cm3": 7.319, "youngs_modulus_gpa": 83.441, "mean_coordination": 5.105, "mean_bond_length_angstrom": 2.096, "formation_energy_ev_per_atom": -2.639, "static_dielectric_constant": 20.384, "refractive_index": 2.121, "tauc_gap_ev": 3.695, "bulk_modulus_gpa": 70.65, "shear_modulus_gpa": 32.015, "electronic_dielectric_constant": 4.288, "hse06_gap_between_levels_at_gamma_ev": 3.739, "failures": [], "structure_from_the_learned_potential": {"cubic_cell_side_angstrom": 11.319, "positions_angstrom": {"Al": [[9.679, 5.966, 4.533], [6.847, 5.355, 1.701], [2.521, 9.179, 8.58], [9.162, 5.604, 9.423], [5.8, 0.138, 4.811], [9.681, 5.481, 0.922], [4.921, 3.344, 5.04], [8.238, 11.026, 6.704], [7.748, 10.63, 1.148], [1.946, 4.619, 4.908], [2.098, 1.878, 1.025], [2.882, 6.659, 6.246], [4.745, 6.665, 10.878]], "Bi": [[5.119, 8.916, 6.912], [2.559, 10.79, 3.937], [5.733, 3.358, 10.792], [6.008, 10.982, 9.501], [5.324, 1.132, 1.937], [0.05, 0.882, 9.596], [10.83, 8.152, 9.744], [3.077, 5.455, 2.199], [2.017, 4.384, 10.366], [3.534, 2.101, 7.971], [9.329, 8.166, 2.14], [11.196, 4.702, 7.424], [2.568, 8.921, 0.864], [8.088, 2.573, 4.491], [10.504, 0.141, 2.258]], "Hf": [[11.162, 3.361, 3.191], [0.216, 9.817, 6.286], [8.907, 2.571, 0.394], [8.736, 7.572, 6.989], [5.46, 8.543, 2.68], [5.436, 5.266, 7.832], [6.329, 6.344, 4.926], [10.994, 1.64, 6.018], [8.22, 2.645, 8.463], [0.957, 7.956, 3.718]], "O": [[1.907, 9.174, 5.146], [4.152, 9.891, 8.837], [10.78, 6.59, 3.338], [8.606, 7.187, 8.96], [0.539, 2.005, 7.801], [0.902, 1.777, 2.336], [8.247, 6.961, 4.84], [1.056, 9.811, 2.528], [1.358, 4.615, 3.129], [5.271, 1.765, 4.343], [6.943, 6.297, 6.971], [6.59, 3.95, 8.901], [2.026, 5.177, 6.691], [8.393, 6.141, 1.938], [1.72, 8.352, 9.927], [4.686, 8.019, 0.709], [9.798, 2.391, 9.679], [9.334, 9.971, 0.703], [7.269, 9.129, 2.013], [7.478, 0.286, 5.23], [5.539, 10.749, 3.184], [9.476, 4.282, 4.1], [5.907, 6.417, 2.848], [2.173, 6.526, 4.622], [6.189, 11.028, 0.357], [3.484, 3.988, 4.382], [10.966, 6.014, 9.275], [0.601, 3.402, 5.238], [3.171, 5.92, 11.22], [10.511, 8.492, 7.504], [1.661, 1.863, 10.587], [6.37, 4.324, 4.755], [1.34, 10.278, 7.935], [10.112, 1.736, 4.006], [3.528, 9.032, 2.868], [1.746, 7.228, 1.853], [3.683, 3.902, 9.133], [0.864, 0.265, 5.257], [5.606, 8.256, 4.678], [10.008, 11.208, 6.643], [3.006, 8.043, 7.281], [8.855, 4.717, 10.879], [8.2, 0.944, 1.765], [4.57, 6.129, 6.142], [3.313, 0.682, 1.476], [10.297, 3.903, 1.44], [7.597, 0.711, 8.032], [7.428, 2.072, 10.423], [7.77, 9.325, 6.931], [10.253, 6.139, 6.198], [10.723, 8.848, 4.687], [4.863, 3.306, 6.824], [10.312, 7.058, 0.453], [7.221, 3.612, 1.478], [5.928, 5.541, 0.211], [9.022, 4.495, 8.098], [4.714, 10.77, 5.996], [2.739, 3.553, 0.907], [9.053, 2.453, 6.465], [10.45, 1.246, 0.467], [4.908, 1.427, 9.424], [4.967, 6.592, 9.154]]}}, "structure_relaxed_by_dft": {"cubic_cell_side_angstrom": 11.242, "positions_angstrom": {"Al": [[9.653, 5.928, 4.493], [6.777, 5.296, 1.693], [2.502, 9.141, 8.553], [9.075, 5.568, 9.374], [5.784, 0.118, 4.795], [9.592, 5.411, 0.914], [4.891, 3.316, 4.987], [8.202, 10.952, 6.64], [7.701, 10.512, 1.125], [1.938, 4.598, 4.844], [2.117, 1.816, 1.021], [2.855, 6.641, 6.191], [4.684, 6.623, 10.787]], "Bi": [[5.109, 8.833, 6.909], [2.594, 10.797, 3.891], [5.598, 3.313, 10.686], [5.998, 10.921, 9.426], [5.353, 1.122, 1.909], [0.028, 0.837, 9.523], [10.706, 8.12, 9.737], [3.068, 5.474, 2.153], [1.95, 4.301, 10.31], [3.448, 2.03, 7.878], [9.266, 8.085, 2.178], [11.137, 4.662, 7.399], [2.586, 8.957, 0.795], [8.019, 2.556, 4.409], [10.463, 0.075, 2.312]], "Hf": [[11.112, 3.316, 3.143], [0.253, 9.765, 6.246], [8.805, 2.507, 0.414], [8.699, 7.512, 6.938], [5.391, 8.492, 2.678], [5.362, 5.216, 7.763], [6.304, 6.309, 4.894], [10.913, 1.651, 5.98], [8.145, 2.643, 8.398], [1.024, 7.974, 3.651]], "O": [[1.939, 9.135, 5.124], [4.132, 9.806, 8.85], [10.754, 6.596, 3.323], [8.557, 7.171, 8.931], [0.569, 2.035, 7.766], [0.926, 1.716, 2.336], [8.225, 6.94, 4.793], [1.06, 9.847, 2.474], [1.334, 4.615, 3.067], [5.278, 1.744, 4.299], [6.902, 6.265, 6.929], [6.525, 3.932, 8.83], [2.026, 5.145, 6.628], [8.329, 6.062, 1.961], [1.696, 8.337, 9.909], [4.643, 7.97, 0.705], [9.714, 2.373, 9.618], [9.283, 9.867, 0.67], [7.21, 9.049, 2.028], [7.477, 0.263, 5.144], [5.461, 10.647, 3.186], [9.439, 4.256, 4.04], [5.835, 6.366, 2.832], [2.181, 6.499, 4.555], [6.122, 10.886, 0.364], [3.461, 3.938, 4.3], [10.885, 5.964, 9.249], [0.61, 3.383, 5.189], [3.112, 5.874, 11.12], [10.466, 8.44, 7.457], [1.661, 1.81, 10.515], [6.346, 4.29, 4.731], [1.355, 10.284, 7.915], [10.057, 1.706, 3.981], [3.441, 8.945, 2.898], [1.726, 7.247, 1.778], [3.634, 3.86, 9.052], [0.893, 0.297, 5.228], [5.573, 8.217, 4.678], [9.965, 11.142, 6.641], [2.957, 7.995, 7.264], [8.723, 4.667, 10.809], [8.053, 0.918, 1.756], [4.536, 6.098, 6.071], [3.308, 0.605, 1.475], [10.241, 3.842, 1.393], [7.534, 0.724, 7.935], [7.331, 2.019, 10.347], [7.713, 9.263, 6.88], [10.213, 6.115, 6.155], [10.678, 8.883, 4.598], [4.811, 3.269, 6.761], [10.22, 6.984, 0.455], [7.155, 3.554, 1.525], [5.849, 5.489, 0.212], [8.948, 4.491, 8.025], [4.721, 10.739, 6.036], [2.775, 3.485, 0.909], [8.987, 2.454, 6.418], [10.356, 1.186, 0.492], [4.829, 1.417, 9.375], [4.908, 6.567, 9.067]]}}, "run_times": ["r²SCAN response to a field in our DFT code, 8 runs (100 atoms): 31 to 49 s each on one H100.", "r²SCAN+rVV10 relaxation in our DFT code, 4 runs (100 atoms): 122 to 184 s each on 8 vCPUs (Intel Xeon).", "r²SCAN+rVV10 force constants in our DFT code, along moves proposed by the learned potential PET-MAD-S 1.6, 4 runs (100 atoms): 171 to 378 s each on 8 vCPUs (AMD EPYC, Intel Xeon)."]}